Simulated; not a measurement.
{"formula": "YPd4CuZn2", "space_group": "R-3m", "property": "relaxed structure and formation energy", "method": {"name": "r²SCAN", "program": "dft", "known_error": "On alloys and other crystals with few anions or none in our tests, it missed measured formation enthalpies by 0.05 eV per atom and volumes by 1.5% on average. Its competing phases and elements may have used any of our builds. Put on one zero, their energies agreed within 0.13 meV per atom in nine of ten, but about one magnetic run in fifty ended in another state."}, "notes": ["A learned potential took the relaxation's first steps, and DFT finished it. No distortion of lower symmetry was looked for, except any that an order of spins or orbitals brings, so the crystal may be unstable against one.", "The hull is built from a list of measured and predicted phases of these elements, in the same method. Most of those were relaxed by a learned potential and then loosely by DFT, which in a few left the potential's cell as it was.", "In our tests the cohesive energies of 22 transition metals missed by 0.4 eV per atom on average, and a compound carries its elements' errors in proportion.", "The states at the Fermi level are averaged over about 0.1 eV.", "A label such as Pd1 counts that element's sites, in the structure's order.", "The formation energy is relative to hcp Y (ferromagnetic in r²SCAN, unlike the real metal; the moments lower that metal by about 40 meV per Y atom), fcc Pd (ferromagnetic in r²SCAN, unlike the real metal; the moments lower that metal by about 10 meV per Pd atom), fcc Cu and hcp Zn.", "Our list of phases has no other structure of this formula, so none was compared."], "structure": {"cell": {"a": 4.316, "c": 23.608}, "sites": [["Y", "3a", 0, 0, 0], ["Pd", "6c", 0, 0, 0.1271], ["Pd", "6c", 0, 0, 0.3945], ["Cu", "3b", 0, 0, 0.5], ["Zn", "6c", 0, 0, 0.2397]], "relaxed_in": "r²SCAN", "before_relaxation": {"source": "a calculated one from the Alexandria database", "space_group": "R-3m", "cell": {"a": 4.395, "c": 23.451}, "sites": [["Y", "3a", 0, 0, 0], ["Pd", "6c", 0, 0, 0.1269], ["Pd", "6c", 0, 0, 0.3922], ["Cu", "3b", 0, 0, 0.5], ["Zn", "6c", 0, 0, 0.2413]]}}, "values": {"formation_energy_eV_per_atom": -0.562, "energy_above_hull_meV_per_atom": 94, "cohesive_energy_eV_per_atom": 3.98, "band_gap_eV": 0.0, "states_at_fermi_level_per_eV_per_atom": 0.42, "unenhanced_sommerfeld_coefficient_mJ_per_K2_per_mol_of_atoms": 0.99, "density_g_per_cm3": 9.27, "volume_Å3_per_atom": 15.87, "magnetic_order": "none", "dimensions_of_bonding": 3, "is_polar": false, "nearest_neighbours_Å": {"Pd–Cu": 2.49, "Pd–Zn": 2.61, "Y–Pd": 2.88}, "neighbours": {"Y": "8 Pd (6 at 2.88 and 2 at 3.00 Å) and 6 Zn at 3.33 Å", "Pd1": "4 Zn (3 at 2.61 and 1 at 2.66 Å), 3 Cu at 2.66 Å, 3 Pd at 2.94 Å and 1 Y at 3.00 Å", "Pd2": "1 Cu at 2.49 Å, 3 Zn at 2.61 Å, 3 Y at 2.88 Å and 3 Pd at 2.94 Å", "Cu": "8 Pd (2 at 2.49 and 6 at 2.66 Å) and 6 Zn at 3.03 Å", "Zn": "7 Pd (6 at 2.61 and 1 at 2.66 Å), 3 Cu at 3.03 Å and 3 Y at 3.33 Å"}, "lowest_mixture_of_other_formulas": [{"formula": "PdZn", "space_group": "P4/mmm", "share_of_atoms": 0.417, "formation_energy_eV_per_atom": -0.596, "structure_is_from": "the Materials Project"}, {"formula": "Y2Pd5Cu", "space_group": "Pbam", "share_of_atoms": 0.25, "formation_energy_eV_per_atom": -0.807, "structure_is_by_analogy": true}, {"formula": "Y6Pd13Zn4", "space_group": "Im-3m", "share_of_atoms": 0.24, "formation_energy_eV_per_atom": -0.859, "structure_is_by_analogy": true}, {"formula": "Cu", "share_of_atoms": 0.094}], "energy_above_that_mixture_meV_per_atom": 94}, "notes_on_the_results": {"notes": ["No lower state came from starting with parallel spins."]}, "run_times": {"relaxation_and_ground_state": ["The learned potential PET-MAD, first guess at the structure, which DFT may not use (8 atoms): 14 s on 4 vCPUs (AMD EPYC).", "r²SCAN single point, 5 runs (8 atoms): from 8 s (81 k-points, spin-polarised) to 35 s (864 k-points) on 4 vCPUs (Intel Xeon), summing to 81 s.", "r²SCAN relaxation (8 atoms, 338 k-points, 7 steps): 32 s on 4 vCPUs (Intel Xeon).", "r²SCAN single point with band energies (8 atoms, 392 k-points, bands at 180 k-points): 8 s on 16 vCPUs (AMD EPYC).", "Together these used 11 vCPU-minutes."]}}